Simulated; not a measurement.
{"formula": "ZnNiMnF6", "space_group": "P-31c", "property": "electric field gradients and quadrupole couplings", "method": {"name": "r²SCAN+U (U = 2.4 eV on Ni and 1.7 eV on Mn)", "program": "our DFT code", "known_error": "In our tests on 74 crystals, none a known magnet or with a U, 83 quadrupole couplings lay typically 10% from the measured ones, but small ones can be far off, and in four salts with nearly degenerate d orbitals Fe's Mössbauer splittings were mostly 1.6 to 3 times too large."}, "notes": ["The gradients are for atoms at rest. Vzz is the tensor's principal value of largest size. A coupling is the size of eQVzz/h, for the isotope's tabulated quadrupole moment Q (Stone, IAEA, INDC(NDS)-0833, 2021).", "The gradient at Ni is less sure than the known error says. In our repeats of gradients over 0.3 × 10²¹ V/m² that passed our other checks, our DFT code's and VASP's sizes differed by over a quarter at 17 of 48 sites of Ni and 12 of 44 of Ir, against 4% of all others.", "The gradients are those of the magnetic state, whose order, uneven filling of the orbitals or slight distortion can give a site a gradient or an asymmetry that the structure's symmetry forbids. Where it makes a site's atoms differ, the largest is given. An NQR line leaves out the hyperfine field of that order, which would split it.", "The remaining notes are on the crystal's structure and ground state.", "In our tests on five chlorides and bromides, the gap in r²SCAN with a U was up to 1.5 eV too narrow. We have tested no fluoride, whose gap may be several eV too narrow.", "r²SCAN+U can choose the wrong magnetic order, or give one to a crystal that really has none."], "structure": {"cell": {"a": 5.171, "c": 9.19}, "sites": [["Zn", "2c", "1/3", "2/3", 0.25], ["Ni", "2d", "2/3", "1/3", 0.25], ["Mn", "2b", 0, 0, 0], ["F", "12i", 0.003, 0.3434, 0.632]], "relaxed_in": "r²SCAN+U (U = 2.4 eV on Ni and 1.7 eV on Mn)", "starting_structure": "a calculated one from the Alexandria database"}, "values": {"sites": {"Zn": {"Vzz_1e21_V_per_m2": 1.3, "asymmetry": 0.0, "isotope": "67Zn", "quadrupole_coupling_size_MHz": 3.82, "highest_NQR_line_MHz": 1.15}, "Ni": {"Vzz_1e21_V_per_m2": 0.07, "asymmetry": 0.0, "isotope": "61Ni", "quadrupole_coupling_size_MHz": 0.275, "highest_NQR_line_MHz": 0.138}, "Mn": {"Vzz_1e21_V_per_m2": 0.183, "asymmetry": 0.0, "Vzz_axis": "along c", "isotope": "55Mn", "quadrupole_coupling_size_MHz": 1.46, "highest_NQR_line_MHz": 0.439}, "F": {"Vzz_1e21_V_per_m2": -7.95, "asymmetry": 0.4}}}, "ground_state": {"method": "r²SCAN+U", "program": "our DFT code", "energy_above_hull_meV_per_atom": 10, "magnetic_order": "ferrimagnetic"}, "notes_on_the_results": {"notes": ["By Löwdin's projections, Mn's d orbitals hold 5.17 electrons, and dxy + dx²−y² − (dxz + dyz)/2 − dz² is 0.00, with z along the axis of Vzz. These counts move charge from anions to cations, so they compare only between sites with like neighbours, and to about 0.03 electron. A positive imbalance makes Vzz more positive, but uneven p orbitals, which aren't counted, often outweigh it."]}, "run_times": {"this_property": ["Our DFT code, r²SCAN+U single point with electric field gradients (18 atoms, 196 k-points, spin-polarised): 17 s on 16 vCPUs (AMD EPYC).", "Our DFT code, r²SCAN+U single point (18 atoms, 196 k-points, spin-polarised): 22 s on 16 vCPUs (AMD EPYC).", "Together these used 10 vCPU-minutes."]}}